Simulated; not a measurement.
{"property": "migration barrier of a dopant or an impurity", "host": "SiGe", "host_structure": "ordered zinc-blende", "guest": "Cu", "defect": "interstitial Cu", "charge": 1, "unpaired_electrons": 0, "choice_of_charge": "A rough first look in r²SCAN tried the charges +2, +1 and 0, and set aside +2, for which it had no lowest form that held its carriers. This one was taken as the lowest of the rest over part of the gap. It needn't be the stable one at a given Fermi level.", "definition": "The highest point of the lowest path that was found on which the guest can travel without end in at least one direction, counted from the defect's lowest form (a form is a relaxed local minimum), at a fixed charge and spin. As for diffusion in equilibrium, the path needn't pass through that form, though a guest that starts there has to get out of it first. The guest may take a host atom's site while that atom stays beside it (within 3.3 Å for the lowest form, unless the path has a lower one, and about 4.7 Å on the way, or 0.3 Å more in the larger cell). It leaves out the energy to form the defect, and any trapping at others.", "method": "Plane-wave PAW DFT in our DFT code, on the host's r²SCAN lattice, with the supercell fixed and all atoms free. Forms were relaxed from many starts and joined by climbing-image elastic bands, in r²SCAN at 420 eV, in 64 sites with 2×2×2 k-points. The search then went on from its low forms and hops in 216 sites with one mean-value k-point. In all it took 42 relaxations and 10 bands in r²SCAN. r²SCAN's barrier is from single points on the deciding structures, at 520 eV with 2×2×2 k-points. HSE06's adds to each of those the change from r²SCAN to HSE06 in the 64-site cell, where both relaxed the forms and the bands. HSE06 had no search of its own. The barrier has no spin polarisation. Single points at 420 eV, with the searches' k-points, then tested the lowest form and the highest saddle against r²SCAN's triplet and, if that lay under 2.5 eV above, against a start with opposite spins. Warnings about magnetism can come from those. A charged cell has a uniform background, and no correction, which would nearly cancel in a barrier. There is no zero-point, thermal, spin–orbit or added dispersion term.", "known_errors": "Against measured barriers of interstitials, r²SCAN missed 13 in covalent semiconductors, mostly silicon, by 0.11 eV on average (at worst 0.75 too low); 5 of H, Li and He in TiO₂, SnO₂ and In₂O₃ by 0.42 eV on average (at worst 1.15 too low); and 10 loosely measured ones, most in nitrides, by 0.43 eV on average (at worst 1.15 too low). HSE06 did about as well. None was of a halogen or in HfO₂, ZrO₂ or Al₂O₃, and a measured barrier can include trapping or be along a harder direction. The search can miss a lower form or path. A second one, with other random starts and twice the effort, moved 3 of 97 barriers by over 0.1 eV. VASP, on the same structures, came within 0.02 eV of 18 r²SCAN barriers of closed-shell defects in hosts with a gap, on average, and 0.11 at worst.", "doubts": ["Some of these results are doubtful; see the notes after them."], "migration_barrier_eV": {"r2SCAN": 0.18, "HSE06": 0.18}, "r2SCAN_barrier_is_for_travel": "in all three dimensions", "directions": {"about": "These are r²SCAN's as relaxed, and those by extent count from form A. Directions and planes are in the conventional cell, and stand for their equivalents, which together may span more dimensions than one path does. All but the lowest had a lighter search, and so are upper bounds.", "r2SCAN_barriers_by_extent_of_travel_eV": {"in all three dimensions": 0.19}}, "path": {"about": "Structures and energies here are r²SCAN's as relaxed, before the final single points, and energies count from form A. A letter stands for all of a form's copies by symmetry, and a hop may be taken either way. Up to five of the lowest forms are listed, with those on the path. Other atoms than those named may lie well off their sites.", "forms": {"A": {"r2SCAN_energy_eV": 0.0, "is": "Cu between the sites. Nearest to the guest are 4 Si at 2.45 to 2.46 Å and 6 Ge at 2.80 to 2.81 Å."}, "B": {"r2SCAN_energy_eV": 0.18, "is": "Cu between the sites. Nearest to the guest are 4 Ge at 2.47 to 2.50 Å and 6 Si at 2.76 to 2.83 Å."}}, "hops": [{"hop": 1, "between": ["A", "A"], "largest_moves": "Cu by 3.9 Å", "r2SCAN_energies_along_it_eV": [0.0, 0.08, 0.19, 0.17, 0.08, 0.04, 0.0], "is_the_highest": true}], "a_sequence_of_hops_that_repeats": [1], "at_the_highest_saddle": "Nearest to the guest are 3 Ge at 2.43 Å, 3 Si at 2.62 Å, 1 Ge at 2.71 Å and 3 Si at 2.99 Å."}, "r2SCAN_as_relaxed_by_sites_in_the_supercell_eV": {"64": 0.18, "216": 0.19, "64, for the larger cell's form and saddle": 0.18}, "structures": {"about": "The cells are the host's r²SCAN ones. The atoms are those within 4.5 Å of the guest, in Å from it, as r²SCAN relaxed them. The saddle needn't lie beside the lowest form.", "space_group": "F-43m (216)", "conventional_cell_ang": [[5.545, 0.0, 0.0], [0.0, 5.545, 0.0], [0.0, 0.0, 5.545]], "supercell_ang": [[0.0, 0.0, 16.635], [16.635, 0.0, 0.0], [0.0, 16.635, 0.0]], "lowest_form": ["Cu 0.00 0.00 0.00", "Si -1.41 -1.41 1.41", "Si -1.41 1.43 -1.43", "Si 1.43 -1.41 -1.43", "Si 1.43 1.43 1.41", "Ge -2.80 0.01 -0.01", "Ge 0.01 -2.80 -0.01", "Ge 0.01 0.01 2.80", "Ge 0.01 0.01 -2.81", "Ge 0.01 2.81 -0.01", "Ge 2.81 0.01 -0.01"], "highest_saddle": ["Cu 0.00 0.00 0.00", "Ge -1.26 -1.26 -1.65", "Ge 1.65 -1.26 1.26", "Ge -1.26 1.65 1.26", "Si -2.61 0.19 -0.19", "Si 0.19 -2.61 -0.19", "Si 0.19 0.19 2.61", "Ge 1.56 1.56 -1.56", "Si 0.17 0.17 -2.98", "Si 0.17 2.98 -0.17", "Si 2.98 0.17 -0.17", "Ge -3.98 -1.21 1.21", "Ge -1.21 -3.98 1.21", "Ge -1.21 -1.21 3.98", "Si -2.60 -2.60 2.60"]}, "notes_on_the_results": {"doubts": ["The lowest form's or the saddle's largest moves, in the smaller cell and then in HSE06, add up to over 0.8 Å, so HSE06's value is less sure."]}, "warnings_in_any_run_including_those_set_aside": {"cutoff_below_recommended": "The cutoff of 420 eV is below the recommended 500 eV.", "lost_moment": "An atom or the cell lost its initial magnetic moment.", "neb_end_point": "The last end point is roughly 0.003 eV above its minimum, with a residual force of 0.0247 eV/Å, so the barrier from this end point is underestimated.", "no_starting_moments": "The calculation may have missed a lower-energy magnetic state."}, "run_times": ["a first look at one charge, with several r²SCAN relaxations side by side, in our DFT code (65 atoms): 729 s on 16 vCPUs (AMD EPYC).", "a stretch of the search, which is many r²SCAN relaxations and elastic bands, in our DFT code, 2 runs (65 to 217 atoms): 2,570 to 2,977 s each on 16 vCPUs (AMD EPYC).", "r²SCAN single point, in our DFT code, 2 runs (65 atoms): 47 to 50 s each on 16 vCPUs (AMD EPYC).", "r²SCAN single point, at the higher cutoff and on the finer mesh, in our DFT code, 3 runs (217 atoms): 338 to 406 s each on 16 vCPUs (AMD EPYC).", "relaxations in r²SCAN and then in HSE06, in our DFT code, 2 runs (65 atoms): 177 to 181 s each on 16 vCPUs (AMD EPYC).", "elastic bands in r²SCAN and then in HSE06, with their ends' relaxations, in our DFT code (65 atoms): 1,152 s on 16 vCPUs (AMD EPYC).", "HSE06 single point, in our DFT code (65 atoms): 140 s on 16 vCPUs (AMD EPYC).", "r²SCAN single points that test a closed shell against spin-polarised states, in our DFT code (217 atoms): 920 s on 16 vCPUs (AMD EPYC).", "r²SCAN and HSE06 single points that test a closed shell against spin-polarised states, in our DFT code, 2 runs (65 atoms): 893 to 1,086 s each on 16 vCPUs (AMD EPYC)."]}